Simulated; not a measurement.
{"formula": "Ti3CrB4", "space_group": "Pm", "property": "magnetic ground state among collinear orders", "method": {"name": "r²SCAN", "program": "dft", "known_error": "On metals of V to Ni other than oxides and halides in our tests, it told rightly whether a magnet has a net moment or is an antiferromagnet in 82 of 96, made strong magnets' net moments 14% too large on average, and gave moments to 13 of 22 that have no magnetic order. Its competing phases and elements may have used any of our builds. Put on one zero, their energies agreed within 0.13 meV per atom in nine of ten, but about one magnetic run in fifty ended in another state."}, "notes": ["The moments are spins alone, and a site's is that within a sphere whose radius is about 0.4 of its atom's shortest bond.", "A label such as Ti1 counts that element's sites, in the structure's order.", "Moments that are too large can reverse the polarisation's sign, as they do in iron.", "r²SCAN puts the magnetic metals Cr, Fe and Co too low in energy beside many of their compounds, so one that has been made can seem unstable, most of all where that element is among its competing phases.", "In our tests r²SCAN made most magnetic metals' net moments too large, a few by over half. A weak moment can be several times too large, and even a large one may not be real."], "caution": "Some of these results are doubtful; see the notes after them.", "values": {"magnetic_order": "ferromagnetic", "kind_of_order_is_decided_in_this_method": false, "net_moment_μB_per_formula_unit": 0.52, "magnetisation_T": 0.076, "site_moments_μB": {"Ti1": -0.08, "Ti2": -0.06, "Cr": 0.75}, "spin_polarisation_at_fermi_level_percent": -15, "list_of_orders": [{"order": "parallel spins", "energy_meV_per_magnetic_atom": 0}, {"order": "spins opposed in none of the Cr–Cr pairs at 3.01 Å, none at 4.46 Å and all at 5.93 Å", "energy_meV_per_magnetic_atom": 0.9}, {"order": "spins opposed in none of the Cr–Cr pairs at 3.01 Å, all at 4.46 Å and all at 5.93 Å (0.6 μB on Cr)", "energy_meV_per_magnetic_atom": 1.9}, {"order": "spins opposed in none of the Cr–Cr pairs at 3.01 Å, all at 4.46 Å and none at 5.93 Å", "energy_meV_per_magnetic_atom": 3.2}]}, "structure": {"cell": {"a": 4.464, "b": 3.006, "c": 5.926, "beta": 91.2}, "sites": [["Ti", "1a", 0, 0, 0], ["Ti", "1a", 0.2567, 0, 0.4888], ["Ti", "1b", 0.5048, 0.5, 0.8437], ["Cr", "1b", 0.7552, 0.5, 0.3492], ["B", "1a", 0.491, 0, 0.1443], ["B", "1a", 0.7731, 0, 0.629], ["B", "1b", 0.2897, 0.5, 0.2002], ["B", "1b", 0.9773, 0.5, 0.692]], "relaxed_in": "r²SCAN", "starting_structure": "a guess, made by putting other elements into another crystal's structure, and relaxing or resizing it with learned potentials"}, "ground_state": {"method": "r²SCAN", "program": "dft", "energy_above_hull_meV_per_atom": 73}, "notes_on_the_results": {"notes": ["By their coarse meshes of k-points, the list's energies can be several meV off.", "The polarisation is averaged over about 0.1 eV, and is negative since it favours the minority spin.", "The magnetic order is undecided, since the lowest states are too close to rank with confidence. One of them has opposed spins and no net moment, and the values are for another.", "This is the lowest state found from 15 collinear starts. The list's distances and energies, per Cr, are from rougher runs with fewer k-points, on the structure relaxed from parallel spins. With the two compared states relaxed and with the full k-points, the best other state lies 2.0 meV per Cr higher. The list leaves out further states, from +12.3 up."]}}